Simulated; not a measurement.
{"formula": "La2ZnSnS5", "space_group": "Cmc2_1", "property": "Bader charges", "method": {"name": "r²SCAN, with Bader's analysis of the density", "program": "our DFT code", "known_error": "In our tests on over 100 crystals, our DFT code's and VASP's mean charges of an element differed by 0.01 e in the median, and by about 0.3 e at most, in perchlorates, where our DFT code's match a calculation with all the electrons."}, "notes": ["Sites are numbered by element in the order of the structure's list, and are given only where an element's atoms differ by 0.05 e or more.", "A Bader charge is not an oxidation state: in a salt it's usually smaller, and in an alloy it also counts how the atoms share the space.", "Our own script averages the atoms' charges, and gives any maximum of the density on a bond between two like atoms of a non-metal or metalloid to those atoms.", "The values leave out spin–orbit coupling."], "structure": {"cell": {"a": 4.027, "b": 17.58, "c": 11.782}, "sites": [["La", "4a", 0, 0.1093, 0], ["La", "4a", 0, 0.1255, 0.38], ["Zn", "4a", 0, 0.4478, 0.2332], ["Sn", "4a", 0, 0.2056, 0.6729], ["S", "4a", 0, 0.0409, 0.6325], ["S", "4a", 0, 0.2869, 0.004], ["S", "4a", 0, 0.3255, 0.3396], ["S", "4a", 0, 0.3623, 0.6848], ["S", "4a", 0, 0.4937, 0.9102]], "relaxed_in": "r²SCAN", "starting_structure": "a calculated one from the Alexandria database"}, "values": {"mean_charges_e": {"La": 1.93, "Zn": 0.92, "Sn": 1.09, "S": -1.18}, "charges_of_unlike_sites_e": {"S1": -1.08, "S2": -1.18, "S3": -1.16, "S4": -1.26, "S5": -1.19}, "mean_basin_volumes_Å3": {"La": 21.1, "Zn": 12.7, "Sn": 20.5, "S": 26.6}}, "ground_state": {"method": "r²SCAN", "program": "our DFT code", "energy_above_hull_meV_per_atom": 83, "magnetic_order": "none"}, "notes_on_the_results": {"notes": ["The remaining notes are on the crystal's structure and ground state.", "At its size, the gap in r²SCAN is typically 20 to 40% too narrow, by our tests, and can be under half the real one."]}, "run_times": {"this_property": ["Our DFT code, r²SCAN single point with Bader charges (18 atoms, 120 k-points): 68 s on 4 vCPUs (AMD EPYC)."]}}